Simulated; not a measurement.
{"series": "infrared bands: on several surfaces: SiMe₃(NEt₂) binds at X–H and loses Me as CH₄", "what_changes": "the surface", "about": "These values are gathered from the members' own records, and the series may have further members that aren't given here. A pair of members is compared in the methods that have both. The methods disagree on it if two put it in opposite orders, each by more than any stated margin, and it's otherwise too close to tell if one is within that margin. Signs are counted likewise. A percentage is null where the mean size is within the margin. Agreement between methods doesn't show that they're right.", "quantities": [{"quantity": "the harmonic wavenumber of the mean C–H stretch of CH₃ on M, after the step, in cm⁻¹", "methods_and_checks": ["Plane-wave PAW DFT on slabs in VASP 6.6.1, with each method's force constants at its own minimum, for the atoms around the named group alone. In the quantity's name, M stands for an added group's central atom, A for one of the face's own atoms other than C, N, O or a chalcogen, and Hal for a halogen. A mean is over r²SCAN+rVV10's modes of that motion, by our code's assignment, whatever their phase or intensity, so neither it nor a highest mode need be where a member's band peaks. The other methods' modes are matched to those. Anharmonicity, which these values lack, lowers a stretch of H by about 4%, or more if it's hydrogen-bonded. Against 27 measured bands of groups on oxides and nitrides, mostly as powders or films, r²SCAN+rVV10's wavenumbers (with anharmonicity for stretches of H, and otherwise harmonic) are a median 1.5% off, or 27 cm⁻¹, with 11 too high. 25 are within 6%, and the worst is 9% off. Of 24 differences of 20 cm⁻¹ or more between like bands, 19 have the right sign, and their median error is 60%. 2 more measured bands couldn't be matched with a calculated one. 1 hadn't finished, and couldn't turn the verdict. That missed our marks, which were a median of 2.5%, nine in ten within 6%, four signs in five, and differences to 50%."], "members": [{"member": "amorphous SiO₂ with 4.1 OH per nm²", "note": "Here it's the mean C–H stretch of CH₃ on Si.", "r²SCAN+rVV10": 3076.0, "rev-vdW-DF2": 2990.0, "PBEsol": 3013.0}, {"member": "α-cristobalite SiO₂(101) with 4.9 single silanols per nm²", "note": "Here it's the mean C–H stretch of CH₃ on Si.", "r²SCAN+rVV10": 3072.0, "rev-vdW-DF2": 2989.0, "PBEsol": 3007.0}], "agreement": {"margin": 10.0, "all methods": {"on_each_member's_sign": {"agree": 2, "disagree": 0}, "on_each_pair's_order": {"agree": 0, "disagree": 0, "too_close_to_tell": 1}}, "rev-vdW-DF2 against r²SCAN+rVV10": {"on_each_member's_sign": {"agree": 2, "disagree": 0}, "on_each_pair's_order": {"agree": 0, "disagree": 0, "too_close_to_tell": 1}, "mean_difference": -84.5, "mean_absolute_difference_as_percent_of_the_mean_size": 2.7, "mean_absolute_difference_in_changes_between_members_as_percent_of_their_mean_size": null}, "PBEsol against r²SCAN+rVV10": {"on_each_member's_sign": {"agree": 2, "disagree": 0}, "on_each_pair's_order": {"agree": 0, "disagree": 0, "too_close_to_tell": 1}, "mean_difference": -64.0, "mean_absolute_difference_as_percent_of_the_mean_size": 2.1, "mean_absolute_difference_in_changes_between_members_as_percent_of_their_mean_size": null}}}, {"quantity": "the harmonic wavenumber of the mean C–H stretch of CH₃ on C, after the step, in cm⁻¹", "methods_and_checks": ["Plane-wave PAW DFT on slabs in VASP 6.6.1, with each method's force constants at its own minimum, for the atoms around the named group alone. In the quantity's name, M stands for an added group's central atom, A for one of the face's own atoms other than C, N, O or a chalcogen, and Hal for a halogen. A mean is over r²SCAN+rVV10's modes of that motion, by our code's assignment, whatever their phase or intensity, so neither it nor a highest mode need be where a member's band peaks. The other methods' modes are matched to those. Anharmonicity, which these values lack, lowers a stretch of H by about 4%, or more if it's hydrogen-bonded. Against 27 measured bands of groups on oxides and nitrides, mostly as powders or films, r²SCAN+rVV10's wavenumbers (with anharmonicity for stretches of H, and otherwise harmonic) are a median 1.5% off, or 27 cm⁻¹, with 11 too high. 25 are within 6%, and the worst is 9% off. Of 24 differences of 20 cm⁻¹ or more between like bands, 19 have the right sign, and their median error is 60%. 2 more measured bands couldn't be matched with a calculated one. 1 hadn't finished, and couldn't turn the verdict. That missed our marks, which were a median of 2.5%, nine in ten within 6%, four signs in five, and differences to 50%."], "members": [{"member": "amorphous SiO₂ with 4.1 OH per nm²", "r²SCAN+rVV10": 3078.0, "rev-vdW-DF2": 2992.0, "PBEsol": 3012.0}, {"member": "α-cristobalite SiO₂(101) with 4.9 single silanols per nm²", "r²SCAN+rVV10": 3074.0, "rev-vdW-DF2": 2990.0, "PBEsol": 3005.0}], "agreement": {"margin": 10.0, "all methods": {"on_each_member's_sign": {"agree": 2, "disagree": 0}, "on_each_pair's_order": {"agree": 0, "disagree": 0, "too_close_to_tell": 1}}, "rev-vdW-DF2 against r²SCAN+rVV10": {"on_each_member's_sign": {"agree": 2, "disagree": 0}, "on_each_pair's_order": {"agree": 0, "disagree": 0, "too_close_to_tell": 1}, "mean_difference": -85.0, "mean_absolute_difference_as_percent_of_the_mean_size": 2.8, "mean_absolute_difference_in_changes_between_members_as_percent_of_their_mean_size": null}, "PBEsol against r²SCAN+rVV10": {"on_each_member's_sign": {"agree": 2, "disagree": 0}, "on_each_pair's_order": {"agree": 0, "disagree": 0, "too_close_to_tell": 1}, "mean_difference": -67.5, "mean_absolute_difference_as_percent_of_the_mean_size": 2.2, "mean_absolute_difference_in_changes_between_members_as_percent_of_their_mean_size": null}}}, {"quantity": "the harmonic wavenumber of the mean C–H stretch of CH₂ on C and N, after the step, in cm⁻¹", "methods_and_checks": ["Plane-wave PAW DFT on slabs in VASP 6.6.1, with each method's force constants at its own minimum, for the atoms around the named group alone. In the quantity's name, M stands for an added group's central atom, A for one of the face's own atoms other than C, N, O or a chalcogen, and Hal for a halogen. A mean is over r²SCAN+rVV10's modes of that motion, by our code's assignment, whatever their phase or intensity, so neither it nor a highest mode need be where a member's band peaks. The other methods' modes are matched to those. Anharmonicity, which these values lack, lowers a stretch of H by about 4%, or more if it's hydrogen-bonded. Against 27 measured bands of groups on oxides and nitrides, mostly as powders or films, r²SCAN+rVV10's wavenumbers (with anharmonicity for stretches of H, and otherwise harmonic) are a median 1.5% off, or 27 cm⁻¹, with 11 too high. 25 are within 6%, and the worst is 9% off. Of 24 differences of 20 cm⁻¹ or more between like bands, 19 have the right sign, and their median error is 60%. 2 more measured bands couldn't be matched with a calculated one. 1 hadn't finished, and couldn't turn the verdict. That missed our marks, which were a median of 2.5%, nine in ten within 6%, four signs in five, and differences to 50%."], "members": [{"member": "amorphous SiO₂ with 4.1 OH per nm²", "r²SCAN+rVV10": 3025.0, "rev-vdW-DF2": 2944.0, "PBEsol": 2955.0}, {"member": "α-cristobalite SiO₂(101) with 4.9 single silanols per nm²", "r²SCAN+rVV10": 3032.0, "rev-vdW-DF2": 2951.0, "PBEsol": 2959.0}], "agreement": {"margin": 10.0, "all methods": {"on_each_member's_sign": {"agree": 2, "disagree": 0}, "on_each_pair's_order": {"agree": 0, "disagree": 0, "too_close_to_tell": 1}}, "rev-vdW-DF2 against r²SCAN+rVV10": {"on_each_member's_sign": {"agree": 2, "disagree": 0}, "on_each_pair's_order": {"agree": 0, "disagree": 0, "too_close_to_tell": 1}, "mean_difference": -81.0, "mean_absolute_difference_as_percent_of_the_mean_size": 2.7, "mean_absolute_difference_in_changes_between_members_as_percent_of_their_mean_size": null}, "PBEsol against r²SCAN+rVV10": {"on_each_member's_sign": {"agree": 2, "disagree": 0}, "on_each_pair's_order": {"agree": 0, "disagree": 0, "too_close_to_tell": 1}, "mean_difference": -71.5, "mean_absolute_difference_as_percent_of_the_mean_size": 2.4, "mean_absolute_difference_in_changes_between_members_as_percent_of_their_mean_size": null}}}, {"quantity": "the harmonic wavenumber of the mean umbrella of CH₃ on C, after the step, in cm⁻¹", "methods_and_checks": ["Plane-wave PAW DFT on slabs in VASP 6.6.1, with each method's force constants at its own minimum, for the atoms around the named group alone. In the quantity's name, M stands for an added group's central atom, A for one of the face's own atoms other than C, N, O or a chalcogen, and Hal for a halogen. A mean is over r²SCAN+rVV10's modes of that motion, by our code's assignment, whatever their phase or intensity, so neither it nor a highest mode need be where a member's band peaks. The other methods' modes are matched to those. Anharmonicity, which these values lack, lowers a stretch of H by about 4%, or more if it's hydrogen-bonded. Against 27 measured bands of groups on oxides and nitrides, mostly as powders or films, r²SCAN+rVV10's wavenumbers (with anharmonicity for stretches of H, and otherwise harmonic) are a median 1.5% off, or 27 cm⁻¹, with 11 too high. 25 are within 6%, and the worst is 9% off. Of 24 differences of 20 cm⁻¹ or more between like bands, 19 have the right sign, and their median error is 60%. 2 more measured bands couldn't be matched with a calculated one. 1 hadn't finished, and couldn't turn the verdict. That missed our marks, which were a median of 2.5%, nine in ten within 6%, four signs in five, and differences to 50%."], "members": [{"member": "amorphous SiO₂ with 4.1 OH per nm²", "r²SCAN+rVV10": 1389.0, "rev-vdW-DF2": 1352.0, "PBEsol": 1331.0}, {"member": "α-cristobalite SiO₂(101) with 4.9 single silanols per nm²", "r²SCAN+rVV10": 1391.0, "rev-vdW-DF2": 1356.0, "PBEsol": 1335.0}], "agreement": {"margin": 10.0, "all methods": {"on_each_member's_sign": {"agree": 2, "disagree": 0}, "on_each_pair's_order": {"agree": 0, "disagree": 0, "too_close_to_tell": 1}}, "rev-vdW-DF2 against r²SCAN+rVV10": {"on_each_member's_sign": {"agree": 2, "disagree": 0}, "on_each_pair's_order": {"agree": 0, "disagree": 0, "too_close_to_tell": 1}, "mean_difference": -36.0, "mean_absolute_difference_as_percent_of_the_mean_size": 2.6, "mean_absolute_difference_in_changes_between_members_as_percent_of_their_mean_size": null}, "PBEsol against r²SCAN+rVV10": {"on_each_member's_sign": {"agree": 2, "disagree": 0}, "on_each_pair's_order": {"agree": 0, "disagree": 0, "too_close_to_tell": 1}, "mean_difference": -57.0, "mean_absolute_difference_as_percent_of_the_mean_size": 4.1, "mean_absolute_difference_in_changes_between_members_as_percent_of_their_mean_size": null}}}, {"quantity": "the harmonic wavenumber of the mean scissor of CH₂ on C and N, after the step, in cm⁻¹", "methods_and_checks": ["Plane-wave PAW DFT on slabs in VASP 6.6.1, with each method's force constants at its own minimum, for the atoms around the named group alone. In the quantity's name, M stands for an added group's central atom, A for one of the face's own atoms other than C, N, O or a chalcogen, and Hal for a halogen. A mean is over r²SCAN+rVV10's modes of that motion, by our code's assignment, whatever their phase or intensity, so neither it nor a highest mode need be where a member's band peaks. The other methods' modes are matched to those. Anharmonicity, which these values lack, lowers a stretch of H by about 4%, or more if it's hydrogen-bonded. Against 27 measured bands of groups on oxides and nitrides, mostly as powders or films, r²SCAN+rVV10's wavenumbers (with anharmonicity for stretches of H, and otherwise harmonic) are a median 1.5% off, or 27 cm⁻¹, with 11 too high. 25 are within 6%, and the worst is 9% off. Of 24 differences of 20 cm⁻¹ or more between like bands, 19 have the right sign, and their median error is 60%. 2 more measured bands couldn't be matched with a calculated one. 1 hadn't finished, and couldn't turn the verdict. That missed our marks, which were a median of 2.5%, nine in ten within 6%, four signs in five, and differences to 50%."], "members": [{"member": "amorphous SiO₂ with 4.1 OH per nm²", "r²SCAN+rVV10": 1478.0, "rev-vdW-DF2": 1435.0, "PBEsol": 1412.0}, {"member": "α-cristobalite SiO₂(101) with 4.9 single silanols per nm²", "r²SCAN+rVV10": 1499.0, "rev-vdW-DF2": 1455.0, "PBEsol": 1432.0}], "agreement": {"margin": 10.0, "all methods": {"on_each_member's_sign": {"agree": 2, "disagree": 0}, "on_each_pair's_order": {"agree": 1, "disagree": 0}}, "rev-vdW-DF2 against r²SCAN+rVV10": {"on_each_member's_sign": {"agree": 2, "disagree": 0}, "on_each_pair's_order": {"agree": 1, "disagree": 0}, "mean_difference": -43.5, "mean_absolute_difference_as_percent_of_the_mean_size": 2.9, "mean_absolute_difference_in_changes_between_members_as_percent_of_their_mean_size": 4.8}, "PBEsol against r²SCAN+rVV10": {"on_each_member's_sign": {"agree": 2, "disagree": 0}, "on_each_pair's_order": {"agree": 1, "disagree": 0}, "mean_difference": -66.5, "mean_absolute_difference_as_percent_of_the_mean_size": 4.5, "mean_absolute_difference_in_changes_between_members_as_percent_of_their_mean_size": 4.8}}}, {"quantity": "the harmonic wavenumber of the highest heavy-atom stretch of O on A and M, after the step, in cm⁻¹", "methods_and_checks": ["Plane-wave PAW DFT on slabs in VASP 6.6.1, with each method's force constants at its own minimum, for the atoms around the named group alone. In the quantity's name, M stands for an added group's central atom, A for one of the face's own atoms other than C, N, O or a chalcogen, and Hal for a halogen. A mean is over r²SCAN+rVV10's modes of that motion, by our code's assignment, whatever their phase or intensity, so neither it nor a highest mode need be where a member's band peaks. The other methods' modes are matched to those. Anharmonicity, which these values lack, lowers a stretch of H by about 4%, or more if it's hydrogen-bonded. Against 27 measured bands of groups on oxides and nitrides, mostly as powders or films, r²SCAN+rVV10's wavenumbers (with anharmonicity for stretches of H, and otherwise harmonic) are a median 1.5% off, or 27 cm⁻¹, with 11 too high. 25 are within 6%, and the worst is 9% off. Of 24 differences of 20 cm⁻¹ or more between like bands, 19 have the right sign, and their median error is 60%. 2 more measured bands couldn't be matched with a calculated one. 1 hadn't finished, and couldn't turn the verdict. That missed our marks, which were a median of 2.5%, nine in ten within 6%, four signs in five, and differences to 50%."], "members": [{"member": "amorphous SiO₂ with 4.1 OH per nm²", "note": "Here it's the highest heavy-atom stretch of O on two Si.", "r²SCAN+rVV10": 1151.0, "rev-vdW-DF2": 1112.0, "PBEsol": 1107.0}, {"member": "α-cristobalite SiO₂(101) with 4.9 single silanols per nm²", "note": "Here it's the highest heavy-atom stretch of O on two Si.", "r²SCAN+rVV10": 1111.0, "rev-vdW-DF2": 1071.0, "PBEsol": 1083.0}], "agreement": {"margin": 10.0, "all methods": {"on_each_member's_sign": {"agree": 2, "disagree": 0}, "on_each_pair's_order": {"agree": 1, "disagree": 0}}, "rev-vdW-DF2 against r²SCAN+rVV10": {"on_each_member's_sign": {"agree": 2, "disagree": 0}, "on_each_pair's_order": {"agree": 1, "disagree": 0}, "mean_difference": -39.5, "mean_absolute_difference_as_percent_of_the_mean_size": 3.5, "mean_absolute_difference_in_changes_between_members_as_percent_of_their_mean_size": 2.5}, "PBEsol against r²SCAN+rVV10": {"on_each_member's_sign": {"agree": 2, "disagree": 0}, "on_each_pair's_order": {"agree": 1, "disagree": 0}, "mean_difference": -36.0, "mean_absolute_difference_as_percent_of_the_mean_size": 3.2, "mean_absolute_difference_in_changes_between_members_as_percent_of_their_mean_size": 40.0}}}, {"quantity": "the harmonic wavenumber of the highest heavy-atom stretch of CH₃ on M, after the step, in cm⁻¹", "methods_and_checks": ["Plane-wave PAW DFT on slabs in VASP 6.6.1, with each method's force constants at its own minimum, for the atoms around the named group alone. In the quantity's name, M stands for an added group's central atom, A for one of the face's own atoms other than C, N, O or a chalcogen, and Hal for a halogen. A mean is over r²SCAN+rVV10's modes of that motion, by our code's assignment, whatever their phase or intensity, so neither it nor a highest mode need be where a member's band peaks. The other methods' modes are matched to those. Anharmonicity, which these values lack, lowers a stretch of H by about 4%, or more if it's hydrogen-bonded. Against 27 measured bands of groups on oxides and nitrides, mostly as powders or films, r²SCAN+rVV10's wavenumbers (with anharmonicity for stretches of H, and otherwise harmonic) are a median 1.5% off, or 27 cm⁻¹, with 11 too high. 25 are within 6%, and the worst is 9% off. Of 24 differences of 20 cm⁻¹ or more between like bands, 19 have the right sign, and their median error is 60%. 2 more measured bands couldn't be matched with a calculated one. 1 hadn't finished, and couldn't turn the verdict. That missed our marks, which were a median of 2.5%, nine in ten within 6%, four signs in five, and differences to 50%."], "members": [{"member": "amorphous SiO₂ with 4.1 OH per nm²", "note": "Here it's the highest heavy-atom stretch of CH₃ on Si.", "r²SCAN+rVV10": 799.0, "rev-vdW-DF2": 784.0, "PBEsol": 785.0}, {"member": "α-cristobalite SiO₂(101) with 4.9 single silanols per nm²", "note": "Here it's the highest heavy-atom stretch of CH₃ on Si.", "r²SCAN+rVV10": 803.0, "rev-vdW-DF2": 787.0, "PBEsol": 787.0}], "agreement": {"margin": 10.0, "all methods": {"on_each_member's_sign": {"agree": 2, "disagree": 0}, "on_each_pair's_order": {"agree": 0, "disagree": 0, "too_close_to_tell": 1}}, "rev-vdW-DF2 against r²SCAN+rVV10": {"on_each_member's_sign": {"agree": 2, "disagree": 0}, "on_each_pair's_order": {"agree": 0, "disagree": 0, "too_close_to_tell": 1}, "mean_difference": -15.5, "mean_absolute_difference_as_percent_of_the_mean_size": 1.9, "mean_absolute_difference_in_changes_between_members_as_percent_of_their_mean_size": null}, "PBEsol against r²SCAN+rVV10": {"on_each_member's_sign": {"agree": 2, "disagree": 0}, "on_each_pair's_order": {"agree": 0, "disagree": 0, "too_close_to_tell": 1}, "mean_difference": -15.0, "mean_absolute_difference_as_percent_of_the_mean_size": 1.9, "mean_absolute_difference_in_changes_between_members_as_percent_of_their_mean_size": null}}}, {"quantity": "the harmonic wavenumber of the mean umbrella of CH₃ on M, after the step, in cm⁻¹", "methods_and_checks": ["Plane-wave PAW DFT on slabs in VASP 6.6.1, with each method's force constants at its own minimum, for the atoms around the named group alone. In the quantity's name, M stands for an added group's central atom, A for one of the face's own atoms other than C, N, O or a chalcogen, and Hal for a halogen. A mean is over r²SCAN+rVV10's modes of that motion, by our code's assignment, whatever their phase or intensity, so neither it nor a highest mode need be where a member's band peaks. The other methods' modes are matched to those. Anharmonicity, which these values lack, lowers a stretch of H by about 4%, or more if it's hydrogen-bonded. Against 27 measured bands of groups on oxides and nitrides, mostly as powders or films, r²SCAN+rVV10's wavenumbers (with anharmonicity for stretches of H, and otherwise harmonic) are a median 1.5% off, or 27 cm⁻¹, with 11 too high. 25 are within 6%, and the worst is 9% off. Of 24 differences of 20 cm⁻¹ or more between like bands, 19 have the right sign, and their median error is 60%. 2 more measured bands couldn't be matched with a calculated one. 1 hadn't finished, and couldn't turn the verdict. That missed our marks, which were a median of 2.5%, nine in ten within 6%, four signs in five, and differences to 50%."], "members": [{"member": "amorphous SiO₂ with 4.1 OH per nm²", "note": "Here it's the mean umbrella of CH₃ on Si.", "r²SCAN+rVV10": 1277.0, "rev-vdW-DF2": 1249.0, "PBEsol": 1223.0}, {"member": "α-cristobalite SiO₂(101) with 4.9 single silanols per nm²", "note": "Here it's the mean umbrella of CH₃ on Si.", "r²SCAN+rVV10": 1276.0, "rev-vdW-DF2": 1247.0, "PBEsol": 1219.0}], "agreement": {"margin": 10.0, "all methods": {"on_each_member's_sign": {"agree": 2, "disagree": 0}, "on_each_pair's_order": {"agree": 0, "disagree": 0, "too_close_to_tell": 1}}, "rev-vdW-DF2 against r²SCAN+rVV10": {"on_each_member's_sign": {"agree": 2, "disagree": 0}, "on_each_pair's_order": {"agree": 0, "disagree": 0, "too_close_to_tell": 1}, "mean_difference": -28.5, "mean_absolute_difference_as_percent_of_the_mean_size": 2.2, "mean_absolute_difference_in_changes_between_members_as_percent_of_their_mean_size": null}, "PBEsol against r²SCAN+rVV10": {"on_each_member's_sign": {"agree": 2, "disagree": 0}, "on_each_pair's_order": {"agree": 0, "disagree": 0, "too_close_to_tell": 1}, "mean_difference": -55.5, "mean_absolute_difference_as_percent_of_the_mean_size": 4.3, "mean_absolute_difference_in_changes_between_members_as_percent_of_their_mean_size": null}}}]}